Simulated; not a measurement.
{"formula": "PtCu4Si", "space_group": "C2/m", "property": "orbital make-up of the electronic states", "method": {"name": "r²SCAN, with Löwdin's projections of the states", "program": "our DFT code", "known_error": "In our tests on 61 crystals, our DFT code and VASP agreed within 0.05 eV on a centre and 1 point on a share nine times in ten, but another choice of orbitals often changes a share by 10 to 60% of itself, and typically moves a centre by 0.1 eV, or by 0.3 for an early metal's d and 0.7 for a metal's p."}, "notes": ["Our DFT code projects the states on free atoms' orbitals, made orthogonal by Löwdin's method, and our own script averages over energy, so counts and shares are approximate.", "A shell's centre is the mean energy of the middle 80% of its filled states, over all its element's atoms, and its marks are the means around their 10% and 90% points. Its count includes its share of the bonds, so a formally empty shell has one too.", "Energies are from the Fermi level, and states are counted down to −12 eV, or −17 for Si 3p. A shell may have gaps between its marks, so its centre is a mean and needn't be a level. Weight in a distant band can pull a mark far out, and the centre too.", "Densities of states are of both spins, and are converged to about 5%, except beside narrow peaks and in dips. Those at the Fermi level are averaged over about 0.1 eV, so beside a steep edge they take in its tail.", "The rest of the states lies in shells that aren't named, such as most elements' outer s, or in no orbital, as between the atoms. Most metals' empty p shells aren't projected on, so their neighbours' counts and shares take in part of that weight.", "These states are calculated without spin–orbit coupling, which would split Pt 5d."], "structure": {"cell": {"a": 8.366, "b": 3.868, "c": 4.987, "beta": 113.91}, "sites": [["Pt", "2a", 0, 0, 0], ["Cu", "4i", 0.3138, 0, 0.6618], ["Cu", "4i", 0.3493, 0, 0.188], ["Si", "2c", 0, 0, 0.5]], "relaxed_in": "r²SCAN", "starting_structure": "a calculated one from the Alexandria database"}, "values": {"filled_shells": {"Pt 5d": {"electrons_per_atom": 9.2, "centre_eV": -3.9, "lower_mark_eV": -6.1, "upper_mark_eV": -1.5}, "Cu 3d": {"electrons_per_atom": 9.7, "centre_eV": -3.32, "lower_mark_eV": -5.0, "upper_mark_eV": -2.0}, "Si 3p": {"electrons_per_atom": 3.2, "centre_eV": -4.93, "lower_mark_eV": -7.6, "upper_mark_eV": -0.8}}, "states_at_the_fermi_level_per_eV_per_atom": 0.33, "mean_states_per_eV_per_atom_in_ranges_from_the_fermi_level": {"−1.5 to 0 eV": 0.41, "−0.3 to 0 eV": 0.34, "0 to 0.3 eV": 0.32, "0 to 1.5 eV": 0.28}, "shares_at_the_fermi_level_percent": {"Cu 3d": 25, "Si 3p": 23, "Pt 5d": 17, "the rest": 35}, "states_at_the_fermi_level_per_eV_per_atom_of_its_element": {"Pt 5d": 0.33, "Cu 3d": 0.12, "Si 3p": 0.46}}, "ground_state": {"method": "r²SCAN", "program": "our DFT code", "energy_above_hull_meV_per_atom": 55, "magnetic_order": "none"}, "notes_on_the_results": {"notes": ["Within 1.5 eV of the Fermi level the density of states, per eV and atom and averaged over about 0.1 eV, is highest (0.82) at the lower end of that range. Within 1.5 eV of the Fermi level it is lowest (0.23) at the upper end of that range."]}, "run_times": {"this_property": ["Our DFT code, r²SCAN single point with density of states (6 atoms, 800 k-points, 5,415-point k-mesh for the density of states): 36 s on 16 vCPUs (AMD EPYC)."]}}